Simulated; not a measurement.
{"formula": "La4SnGe", "space_group": "P2_1/m", "property": "Mössbauer parameters", "of": {"nucleus": "119Sn"}, "method": {"name": "r²SCAN", "program": "dft", "known_error": "These runs use the DFT code's usual PAW data, as the ground state did."}, "notes": ["The parameters are for atoms at rest. Velocities are for the γ ray of 23.87 keV. The splitting has the sign of eQVzz, for the excited level's tabulated quadrupole moment Q of −132 mb (Stone, IAEA, INDC(NDS)-0833, 2021).", "The hyperfine field rests on the calculated magnetic order, leaves out its orbital and dipolar parts, and isn't given as a value. At Sb in Pd₂MnSb it was 15% too large (Phys. Rev. C 13, OSTI 7362589).", "The isomer shift is against CaSnO₃ or SnO₂, from the density at the nucleus by a straight line that is fitted to the measured shifts of 27 sites. How well it ranks similar crystals hasn't been tested.", "Spin–orbit coupling is left out, which can move the gradients at and beside Sn. In our tests it moved some heavy elements' by next to nothing, and Bi's in Bi₂Se₃ by over half.", "The gradients are those of the magnetic state, whose order, uneven filling of the orbitals or slight distortion can give a site a gradient or an asymmetry that the structure's symmetry forbids.", "The remaining notes are on the crystal's structure and ground state.", "r²SCAN can give a metal moments that are too large, or that the real one lacks, and can choose the wrong order."], "caution": "The crystal's structure or ground state is in some doubt; see the notes after the results.", "structure": {"cell": {"a": 6.026, "b": 7.012, "c": 9.18, "beta": 101.34}, "sites": [["La", "2e", 0.1648, 0.25, 0.05], ["La", "2e", 0.7908, 0.25, 0.631], ["La", "4f", 0.3203, 0.5253, 0.7414], ["Sn", "2e", 0.2264, 0.25, 0.4166], ["Ge", "2e", 0.6565, 0.25, 0.9485]], "relaxed_in": "r²SCAN", "starting_structure": "a calculated one from the Alexandria database"}, "values": {"sites": {"Sn": {"isomer_shift_mm_per_s": 1.84, "quadrupole_splitting_mm_per_s": -0.56, "Vzz_1e21_V_per_m2": 6.58, "asymmetry": 0.41, "Vzz_axis": "at 77° to its shortest bond (to La)", "contact_hyperfine_field_T": null}}}, "ground_state": {"method": "r²SCAN", "program": "dft", "energy_above_hull_meV_per_atom": 70, "magnetic_order": "antiferromagnetic", "kind_of_order_is_decided_in_this_method": false}, "notes_on_the_results": {"notes": ["At Sn the calculation gives a contact hyperfine field of zero.", "The remaining notes are on the crystal's structure and ground state.", "The magnetic order is undecided, since the lowest states are too close to rank with confidence."]}, "run_times": {"this_property": ["r²SCAN single point with electric field gradients (24 atoms, 270 k-points, spin-polarised): 10 min on 16 vCPUs (Intel Xeon).", "r²SCAN single point with electric field gradients on a coarser k-mesh as a check (24 atoms, 120 k-points, spin-polarised): 1.9 min on 16 vCPUs (Intel Xeon).", "Together these used 3.2 vCPU-hours."]}}